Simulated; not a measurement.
{"property": "binding of a point defect to a dislocation", "host": "C", "host_structure": "diamond-cubic", "dislocation": "30° Shockley partial", "burgers_vector": "1/6⟨112⟩, 1.45 Å long", "line": "⟨110⟩", "glide_plane": "{111}", "form": "glide set, with its core atoms paired along the line", "defect": "Sn in place of C", "series": ["Substitutes for C, and its vacancy, at the 30° Shockley partial in diamond, by defect", "Sn in place of C at the dislocations of diamond, by dislocation", "Substitutional Sn at the 30° Shockley partial in diamond-cubic elements, by host"], "definition": "The defect's energy in the perfect crystal less that at its best place found at the core, each over the same cell without it, so that a positive value means attraction. The defect is defined by the atoms added and removed, and may take any shape. The main value has the Fermi level at the middle of each method's own gap, and on each side the charge that HSE06 makes stable there, among those found. The cores' own bands keep their filling.", "cell": "A periodic cell of 576 atoms, 10.1 Å long along the line, has two straight dislocations of opposite sign, joined by a ribbon of intrinsic stacking fault. Each lies 11 Å from the nearest other, and the cell was strained to cancel its mean stress, except along the line. One dislocation takes the defect.", "method": "Plane-wave PAW DFT in our DFT code, at 0 K, with no vibrations or spin–orbit coupling. Every run has a cutoff of 330 eV (the middle of its fade, and below the program's default for many elements) and Gaussian smearing of 0.01 eV. r²SCAN relaxed the structures, at its own lattice. The values in HSE06 and a dielectric-dependent r²SCAN hybrid (17.3% exact exchange, which is 1/ε∞ in r²SCAN) are single points on those. Each supercell's energy follows our DFT code's search for lower electronic states, magnetic ones included. The reference is a perfect supercell of 576 atoms with the same length along the line. Forces are under 0.02 eV/Å, at the k-point (¼, ¼, ¼). Charged cells have Kumagai and Oba's correction, with r²SCAN's static permittivity (a mean of 5.8), and the two cells are aligned by the potential at the atoms farthest from the cores. A charge counts only where our own test finds its carriers bound to the defect, and not spread through the cell or along a core. A carrier that only a hybrid's own relaxation would trap is missed.", "search": "At the core the learned potential PET-MAD made 79 relaxations, from unlike sites and from random leaps. At each charge of the main search another learned potential relaxed 56 starts. DFT relaxed 16 structures: the lowest of those and some sites picked for their strain or bonding, and at other charges its own lowest. The perfect crystal was searched likewise, with 2 in DFT.", "known_errors": "This kind of calculation missed its small check against measurements. In Si, r²SCAN binds neutral O 44% and neutral B 90% more strongly than measured, and neutral Au 53% more weakly, though measurements average over sites. A weaker check of sites, mostly against images of nitride alloys, passed with 9 of 10: in eight cases in GaN, AlN and diamond (four from one experiment) r²SCAN puts the solute on the observed side of the core, as its size alone would, and in GaN it picks the dislocation that gathers more Al, but not the one that gathers more Mg. Binding energies in other hosts, and the charge levels, are unchecked. In 15 repeats, a cell with 1.8 times the atoms changed r²SCAN's binding by 0.025 eV (3%) on average, and by up to 0.08 eV (20%) for a charged dopant in GaAs. In 5, a longer line changed it by 0.016 eV (1%) on average. In 29 random cases, two searches from different seeds, one twice as wide and neither with exchanges of atoms, gave main values within 0.05 eV in 25. For a vacancy and an interstitial in SiC they differed by 0.6 and 0.7 eV (19 and 66%). In 6 cases the energy at some charge differed by over 0.1 eV, so the other charges and the levels are less sure. On 67 bindings in 14 semiconductors, r²SCAN in VASP differed by 0.024 eV (2%) on average, and at most by 0.18 eV (43%), for Cu in InP. That leaves out five in which VASP ended in another spin state, and those in which it gave no value. In 58 tests of r²SCAN, PBEsol and RPBE on small cells, these settings gave forces within 0.5% of those at 600 eV with the default cores.", "charge": {"at_the_core": 0, "in_the_perfect_crystal": 0}, "binding_energy_eV": {"r²SCAN": 3.38, "HSE06": 3.37, "dielectric-dependent r²SCAN hybrid": 3.43}, "agreement": "All find attraction. They span 0.06 eV, or 2% of their mean size.", "by_charge": {"+1": {"r²SCAN at the core": "4 C at 1.92–1.94 Å, 1.0 μB", "r²SCAN in the perfect crystal": "leaves holes in a band"}, "0": {"r²SCAN at the core": "4 C at 1.90–1.94 Å, 0.0 μB", "r²SCAN in the perfect crystal": "4 C at 1.88 Å, 0.0 μB", "binding_eV": {"r²SCAN": 3.38, "HSE06": 3.37}}, "−1": {"r²SCAN at the core": "4 C at 1.93–1.97 Å, 1.0 μB", "r²SCAN in the perfect crystal": "not calculated"}, "−2": {"r²SCAN at the core": "5 C at 1.91–2.20 Å, 0.0 μB", "r²SCAN in the perfect crystal": "not calculated"}}, "charge_levels": {"about": "Transitions between the charges that count, in eV above the perfect crystal's valence edge, so with no shallow, hydrogen-like ones. HSE06 has only the charges that r²SCAN makes stable in or near its gap, at the core or in the crystal. The core's are given only within the window in which the clean core stays neutral, as judged by the clean array's bands and by opening a bond to trap two carriers. Here it's narrowed by a deeper trap, which separate runs found by relaxing a guest's charged form without the guest.", "r²SCAN": {"crystal's_gap": 4.38, "in_the_perfect_crystal": "none found", "window": [0.07, 3.77], "at_the_core": {"0/−1": 3.42, "−1/−2": 3.69}, "binding_eV_with_the_Fermi_level_at_the_window's_ends": [3.38, 3.82]}, "HSE06": {"crystal's_gap": 5.29, "in_the_perfect_crystal": "none found", "window": [0.07, 4.58], "at_the_core": {"+1/0": 0.26, "0/−1": 4.12, "−1/−2": 4.34}, "binding_eV_with_the_Fermi_level_at_the_window's_ends": [3.55, 4.07]}}, "by_place": {"about": "r²SCAN's binding at each unlike place that it relaxed, with the charge 0 there and in the perfect crystal.", "columns": ["x from the core's middle (Å)", "y", "the clean site's volume (% over the crystal's)", "nearest atoms", "binding (eV)"], "rows": [[-0.2, -1.7, 8.4, "4 C at 1.90–1.94 Å", 3.38], [-0.2, -1.8, 7.0, "4 C at 1.89–1.93 Å", 3.16], [1.3, 0.2, 9.7, "4 C at 1.89–1.98 Å", 2.87], [0.1, 0.8, 4.5, "4 C at 1.86–2.09 Å", 1.55], [5.2, 6.4, 0.0, "4 C at 1.88 Å", 0.01, "between the dislocations"], [-0.6, 2.8, -6.0, "4 C at 1.88–1.91 Å", -1.4]]}, "structures_in_r²SCAN": {"about": "Of the main states. Atoms are given in Å from the guest, with z along the line, and at the core y normal to {111}. The crystal's nearest neighbours are 1.54 Å apart. A Löwdin charge depends on its basis, and suits only a comparison of the two places.", "clean_core": {"period_ang": 5.03, "in_5.03_ang_of_line": {"rings_of_3_4_5_or_7_atoms": {"5": 3}, "atoms_without_their_four_usual_neighbours": {}}, "shortest_and_longest_bonds_ang": {"C–C": [1.47, 1.71]}, "least_and_greatest_bond_angle_deg": [91, 125]}, "at_the_core": {"ang_from_the_core's_middle": 1.7, "side": "away from the extra half-plane (stretched)", "clean_site's_Voronoi_volume_percent_over_the_crystal's": 8.4, "clean_site's_neighbours": {"C": 4}, "electron's_potential_energy_at_the_clean_site_over_the_far_atoms'_eV": -0.22, "nearest_atoms": "4 C at 1.90–1.94 Å", "ang_off_its_site": 0.16, "host_atoms_that_moved_over_0.3_bonds": 0, "Lowdin_charge_e": 1.35, "moment_added_to_the_cell_muB": 0.0, "atoms": ["Sn 0.00 0.00 0.00", "C -1.03 0.53 1.50", "C 1.79 0.52 0.46", "C -1.05 0.56 -1.52", "C -0.07 -1.93 0.16", "C 2.29 -0.11 -0.88", "C -0.13 -0.06 -2.50", "C -1.07 2.02 1.13", "C 0.68 -2.26 -1.07", "C 1.49 0.42 -2.16", "C -0.09 -0.06 2.67", "C -2.38 -0.10 1.28", "C 1.68 2.02 0.68", "C -1.56 -2.24 0.08", "C -2.40 -0.09 -1.34", "C 0.68 -2.25 1.47"]}, "in_the_perfect_crystal": {"nearest_atoms": "4 C at 1.88 Å", "ang_off_its_site": 0.01, "host_atoms_that_moved_over_0.3_bonds": 0, "Lowdin_charge_e": 1.38, "moment_added_to_the_cell_muB": 0.0, "relaxation_volume_from_the_cell's_pressure_ang3": 17.1, "atoms": ["Sn 0.00 0.00 0.00", "C 0.90 -0.63 1.53", "C 0.90 -0.63 -1.53", "C 0.01 1.88 0.00", "C -1.77 -0.63 0.00", "C 0.03 -0.02 2.59", "C 0.03 -0.02 -2.59", "C -2.26 -0.02 1.28", "C -2.26 -0.02 -1.28", "C -0.74 2.14 1.28", "C -0.74 2.14 -1.28", "C 1.49 2.14 0.00", "C -1.52 -2.12 0.00", "C 2.25 -0.02 1.32", "C 2.25 -0.02 -1.32", "C 0.77 -2.12 1.32", "C 0.77 -2.12 -1.32"]}}, "run_times": ["r²SCAN relaxation of the host alone in the dipole's cell, with a search for lower electronic states, in our DFT code (576 atoms): 303 s on 8 vCPUs (AMD EPYC).", "a search of a defect's sites and shapes, with the learned potential PET-MAD, 2 runs (576 atoms): 571 to 620 s each on 16 vCPUs (AMD EPYC).", "r²SCAN relaxation of the defect in the dipole's cell, with a search for lower electronic states, in our DFT code, 16 runs (576 atoms): 15 to 25 s each on one H100.", "relaxations with a learned potential, and not DFT, 9 runs (576 atoms): 8 to 33 s each on one shared H100.", "r²SCAN relaxation of the host after the guest has left, in the dipole's cell, with a search for lower electronic states, in our DFT code (576 atoms): 15 s on one H100.", "HSE06 single point of the defect in the dipole's cell, with a search for lower electronic states, in our DFT code, 4 runs (576 atoms): 22 to 26 s each on one H100.", "HSE06 single point of the host alone in the dipole's cell, with a search for lower electronic states, in our DFT code (576 atoms): 27 s on one H200.", "r²SCAN relaxation of carriers that the clean core traps, in the dipole's cell, with a search for lower electronic states, in our DFT code, 2 runs (576 atoms): 332 to 744 s each on 8 vCPUs (AMD EPYC).", "dielectric-dependent r²SCAN hybrid single point of the defect in the dipole's cell, with a search for lower electronic states, in our DFT code (576 atoms): 28 s on one H100.", "dielectric-dependent r²SCAN hybrid single point of the host alone in the dipole's cell, with a search for lower electronic states, in our DFT code (576 atoms): 30 s on one H200.", "r²SCAN relaxation of the host alone in the perfect supercell, with a search for lower electronic states, in our DFT code (576 atoms): 261 s on 8 vCPUs (AMD EPYC).", "r²SCAN relaxation of the defect in the perfect supercell, with a search for lower electronic states, in our DFT code, 2 runs (576 atoms): 289 to 456 s each on 8 vCPUs (AMD EPYC).", "HSE06 single point of the defect in the perfect supercell, with a search for lower electronic states, in our DFT code (576 atoms): 25 s on one H100.", "HSE06 single point of the host alone in the perfect supercell, with a search for lower electronic states, in our DFT code (576 atoms): 25 s on one H200.", "dielectric-dependent r²SCAN hybrid single point of the defect in the perfect supercell, with a search for lower electronic states, in our DFT code (576 atoms): 28 s on one H200.", "dielectric-dependent r²SCAN hybrid single point of the host alone in the perfect supercell, with a search for lower electronic states, in our DFT code (576 atoms): 42 s on one H200."]}